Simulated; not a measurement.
{"formula": "Pd8Ga2P", "space_group": "P4/mmm", "property": "electric field gradients and quadrupole couplings", "method": {"name": "r²SCAN", "program": "dft", "known_error": "In our tests on 74 crystals, 83 quadrupole couplings of various elements lay typically 10% from the measured ones, and within 25% four times in five, though small ones can be far off."}, "caution": "Some of these results are doubtful; see the notes after them.", "structure": {"cell": {"a": 3.89, "c": 10.703}, "sites": [["Pd", "2e", 0, 0.5, 0.5], ["Pd", "2g", 0, 0, 0.3175], ["Pd", "4i", 0, 0.5, 0.1324], ["Ga", "2h", 0.5, 0.5, 0.3191], ["P", "1a", 0, 0, 0]], "relaxed_in": "r²SCAN", "starting_structure": "a calculated one, made by putting other elements into a structure from the Materials Project or the Crystallography Open Database and relaxing it with the learned potential PET-OMat"}, "values": {"sites": null}, "ground_state": {"method": "r²SCAN", "program": "dft", "energy_above_hull_meV_per_atom": 20, "magnetic_order": "none"}, "notes_on_the_results": {"notes": ["The gradients are for atoms at rest. Vzz is the tensor's principal value of largest size, in 10²¹ V/m², and η its asymmetry. C_Q is the size of eQVzz/h, for ⁶⁹Ga, which has spin 3/2 and Q = +171 mb (Stone, IAEA, INDC(NDS)-0833, 2021). A site's number counts its element's sites in the structure's order. None is given as a value, since a gradient at Ga didn't settle.", "The gradient at Ga didn't settle, since its Vzz of about −0.26 changes by 0.08 on a coarser mesh of k-points.", "Vzz at other sites: Pd1 −5.71, Pd2 −6.74, Pd3 −2.52, P −0.18. Vzz at Pd is unsure, since it's what is left of large parts that cancel, on which our codes have disagreed.", "At another element's site that isn't called unsure, a coarser mesh of k-points may change the gradient by up to a quarter, or by 0.04 × 10²¹ V/m² where it is small."]}, "run_times": {"this_property": ["r²SCAN single point with electric field gradients (11 atoms, 1,152 k-points): 12 s on 16 vCPUs (AMD EPYC).", "r²SCAN single point with electric field gradients (11 atoms, 588 k-points): 21 s on 4 vCPUs (AMD EPYC).", "Together these used 4.6 vCPU-minutes."]}}